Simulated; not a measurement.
{"fragment": "MoI4", "formula": "MoI4", "covered_by": "B*, 26 in the cell, or 23.2 a nm²", "face": "Mo(110)", "about": "Part of a network of reactions for the thermal atomic layer deposition of Mo on itself. The slab was cut from the crystal at rev-vdW-DF2's lattice (a = 3.149 Å), and is 6.7 Å thick, with its lowest 50% of atoms held. In rev-vdW-DF2's tests of this slab with Cl, CO and an adatom, a finer k-mesh than the energies' moved an energy of adsorption by up to 0.03 eV (1.5%), a wider cell (where the site was the same) by 0.02 eV (0.8%), and more held layers by 0.02 eV (0.9%), where the percentages are of those energies' mean size. ", "method": "Plane-wave PAW DFT in our DFT code. rev-vdW-DF2 made the structures and vibrations, from starts that learned potentials proposed, and r²SCAN+rVV10, optB88-vdW and RPBE are single points on those structures. optB88-vdW is close kin to rev-vdW-DF2, so their agreement shows little. RPBE has no dispersion, so it binds large fragments too weakly, to the slab and to each other. A star marks what is adsorbed. Energies are electronic, with no zero-point energy unless they say so. PET-MAD ran with D3 dispersion. The slab is Mo64, with its lowest 32 atoms held, in a cell of 1.12 nm² by 27.5 Å, with a dipole correction. Its k-mesh is 2×2 shifted for structures and 3×3 for energies, which are extrapolated from a Gaussian smearing of 0.2 eV. Each energy had a search for lower electronic states. rev-vdW-DF2's also tested for a magnet, and the other methods have spin only where it found one. In a bond or a structure the slab's atoms are marked (s) and the layer's (l), and z is from the slab's highest atom under the layer alone. Atoms count as bonded within 1.22 times the sum of their covalent radii plus 0.1 Å, and hollows of different stacking aren't told apart. Wavenumbers are with the slab held still, so by the reduced mass the stretch of a bond to one of its atoms is too low, by up to about half where that atom is much the lighter. The layer is held still too, so the stretch of a heavy atom's bond to one of its light atoms can be several times too low. The layer serves as the surface. Its atoms stay near their places in the lowest arrangement found in which all touch the slab, and none of the slab's moves by over about 1.8 Å. Each energy is taken against that layer alone. Whatever the equation names is added to the whole layer. Whether such a layer would form, or last at a process's temperature, isn't tested here.", "the_layer_alone_in_rev-vdW-DF2": {"copies_by_their_bonds": {"B to 3 Mo": 22, "B to 4 Mo": 4}, "contacts_of_bonding_length_between_copies": {"B–B": 40}}, "known_errors": ["Against 9 binding energies of H, O and small molecules on Ru, Rh and Ir, derived from measurements, the mean absolute error was 0.33 eV (29% of the mean size) in rev-vdW-DF2, 0.49 (43%) in r²SCAN+rVV10, 0.33 (29%) in optB88-vdW and 0.29 (25%) in RPBE. In rev-vdW-DF2, all of them were too strong. RPBE's error is mostly that of NH₃ and two alkanes, which it binds too weakly or not at all. In rev-vdW-DF2, 7 differences between them of over 0.2 eV (0.61 on average) were 25% off, and 100% had the right sign. So rev-vdW-DF2 missed our pass mark (0.2 eV and 25%, with differences under 50% off and 85% right in sign). Trends between faces are barely tested. No measured case had a halogen, a precursor or a large ligand, or was on Mo or a compound.", "In all 26 whole reactions that were checked against tabulated enthalpies (of metal halides, carbonyls and RuO₄), all four methods put the way from the gaseous precursor to the film too far uphill, by a mean 1.6 to 1.9 eV a molecule (47% to 57% of the mean size). Their spread doesn't show this error, and how it's shared among the steps is unknown.", "That check is of clean faces. Among spectators only two values were checked, water's binding among O on Ru and CO's barrier to burning among O on Rh (with 0.44 of a layer, against the measured 0.5), and the mean absolute error was 0.18 eV (20% of the mean size) in rev-vdW-DF2, 0.33 (37%) in r²SCAN+rVV10, 0.18 (21%) in optB88-vdW and 0.27 (30%) in RPBE. These are too few for a pass.", "A lower arrangement may exist. A fragment that is no step's reactant has seldom had such a start.", "Of 161 random states and tops on covered faces, a search twice as long from another seed found one lower by over 0.1 eV for 29 (18%), by 1.12 eV at most, and only a higher one for 25. It found one for 1 of the 2 that had none.", "In 14 random cases with no spin in the narrower cells, VASP's r²SCAN+rVV10 gave the saddles' heights over their two ends within 0.008 eV of this program's on average (1.0% of their mean size), and 0.04 eV at worst."], "search": "The learned potential PET-MAD relaxed 112 starts, and then 96 changes to the lowest. The starts brought the free molecule down onto the layer, and as that could bond its centre to the surface, 72 more were docked. Another learned potential relaxed the lowest again, with more starts. DFT relaxed 2 of the proposed structures.", "reaction": "MoI4(g) → MoI4*", "its_energy_eV": {"covered": {"rev-vdW-DF2": -4.29, "r²SCAN+rVV10": -3.98, "optB88-vdW": -4.0, "RPBE": -2.05, "range": "2.24 eV, 63% of their mean size (0.31 eV without RPBE)", "signs": "agree"}}, "in_rev-vdW-DF2": {"bonded": "Mo to 6 B and 1 Mo; I to 1 B (×2)", "bonds_to_the_slab_Å": {"Mo1–B(l)": [2.31, 2.31, 2.32, 2.32, 2.32, 2.32], "Mo1–Mo(s)": [3.1], "I3–B(l)": [2.28], "I5–B(l)": [2.28]}, "own_bonds_Å": {"Mo1–I2": 2.77, "Mo1–I3": 2.92, "Mo1–I4": 2.77, "Mo1–I5": 2.92}, "bader_charge_e": 0.34, "bader_charges_e": {"Mo1": 1.07, "I2": -0.3, "I3": -0.06, "I4": -0.3, "I5": -0.07}, "work_function_eV": {"the_layer_alone": 5.95, "with_it": 5.88}, "structure_Å": "Mo1 0.00 0.00 3.02; I2 1.18 1.68 4.88; I3 -2.35 1.66 3.52; I4 -1.17 -1.66 4.90; I5 2.35 -1.66 3.52; Mo(s) 0.00 0.00 -0.07; B(l) 1.62 0.80 1.57; B(l) 0.21 1.80 1.57; B(l) -0.21 -1.79 1.57; B(l) -1.62 -0.80 1.57; B(l) 1.44 -1.02 1.53; B(l) -1.44 1.02 1.53"}, "notes": ["On the clean face it relaxed to MoI2* + 2 I*."], "run_times": ["a search for a fragment's layers with the learned potential PET-MAD (90 atoms): 1,291 s on 16 vCPUs (AMD EPYC).", "anneals by molecular dynamics, and relaxations with a learned potential, and not DFT (90 atoms): 108 s on one shared H100.", "relaxations with a learned potential, and not DFT, 2 runs (90 to 95 atoms): 1 to 21 s each on one shared H100.", "rev-vdW-DF2 relaxation of a slab in our DFT code, 7 runs (90 to 95 atoms): 45 to 505 s each on 16 vCPUs (AMD EPYC, Intel Xeon).", "rev-vdW-DF2 single point on a slab in our DFT code, with a search for lower electronic states, 4 runs (90 to 95 atoms): 60 to 523 s each on 16 vCPUs (AMD EPYC, Intel Xeon).", "a search for a fragment's poses with the learned potential PET-MAD (95 atoms): 753 s on 16 vCPUs (Intel Xeon).", "r²SCAN+rVV10 single point on a slab in our DFT code, with a search for lower electronic states, 2 runs (90 to 95 atoms): 189 to 205 s each on 16 vCPUs (AMD EPYC).", "optB88-vdW single point on a slab in our DFT code, with a search for lower electronic states, 2 runs (90 to 95 atoms): 78 to 83 s each on 16 vCPUs (AMD EPYC, Intel Xeon).", "RPBE single point on a slab in our DFT code, with a search for lower electronic states, 2 runs (90 to 95 atoms): 106 to 138 s each on 16 vCPUs (Intel Xeon).", "rev-vdW-DF2 force constants of an adsorbate by finite differences in our DFT code (95 atoms): 610 s on 16 vCPUs (AMD EPYC)."]}